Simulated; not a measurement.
{"formula": "Ba2GaNpO6", "space_group": "Fm-3m", "property": "refractive index and optical absorption", "method": {"name": "r²SCAN by independent particles, moved to HSE06's gap, without excitons, local fields, phonons or spin–orbit coupling", "program": "dft", "known_error": "We have no test on magnets, and in our tests on 54 other crystals with direct gaps over 1.2 eV, it missed the refractive index measured below the gap by 3% on average."}, "notes": ["Spin–orbit coupling, which is left out, splits a partly filled f shell, and may change the gap and this spectrum markedly.", "The onsets share the error of HSE06's gap. We have no test on such magnets, and in our tests on four magnetic dioxides of actinides HSE06 missed the measured gap by 0.3 eV on average.", "The remaining notes are on the crystal's structure and ground state.", "A partly filled 5f shell has several states in r²SCAN, and a calculation can end in one that is up to 0.1 eV per atom above the lowest, with another gap and another ranking of the magnetic orders.", "The ground state's moments on neptunium are the spins alone, without the orbital moments that spin–orbit coupling brings. The real moments on neptunium, and their order, may be quite different, or they may vanish.", "r²SCAN puts the filled 5f levels of neptunium too high and the empty ones too low, so the real gap may be much wider than r²SCAN's, as it was by 1.5 to 2 eV in our tests of three dioxides.", "r²SCAN can choose the wrong magnetic order, or give one to a crystal that really has none."], "caution": "Some of these results are doubtful; see the notes after them.", "structure": {"cell": {"a": 8.308}, "sites": [["Ba", "8c", 0.25, 0.25, 0.25], ["Ga", "4a", 0, 0, 0], ["Np", "4b", 0.5, 0.5, 0.5], ["O", "24e", 0.2426, 0, 0]], "relaxed_in": "r²SCAN", "starting_structure": "a calculated one from the Alexandria database"}, "values": {"refractive_index_at_long_wavelengths": 2.05, "electronic_permittivity": 4.19, "refractive_index_at_589_nm": 2.09, "abbe_number": null, "onset_of_direct_absorption_at_1_per_μm_eV": 2.96, "onset_above_band_gap_eV": 0.42, "onset_of_direct_absorption_at_10_per_μm_eV": 4.98, "direct_absorption_at_589_nm_per_μm": 0, "efficiency_of_an_ideal_solar_cell_0.5_μm_thick_by_direct_absorption_percent": 4.1}, "ground_state": {"method": "r²SCAN", "program": "dft", "energy_above_hull_meV_per_atom": 10, "magnetic_order": "ferromagnetic", "kind_of_order_is_decided_in_this_method": false}, "notes_on_the_results": {"notes": ["Every transition is moved up by 1.94 eV, which makes the least direct gap 2.86 eV, as in HSE06. The band gap in HSE06 is 2.54 eV, and without phonons nothing is absorbed between the two.", "The transition across r²SCAN's least direct gap, at L, is forbidden or nearly so: its Kane energy 2|p|²/m is under 0.01 eV. No transition at that point up to 3.0 eV higher has a mean Kane energy of 1 eV.", "Some polarisation reaches 1 per μm at 2.93 eV, and at 3.12 eV all of them do, a spread of 0.19 eV.", "Up to 10 eV, the mean ε₂, smoothed by 0.1 eV, has 5 peaks, of which the lowest in energy and the most prominent are 0.42 at 3.6 eV, 1.9 at 5.6 eV, 4.4 at 6.9 eV and 4.2 at 7.6 eV.", "The mean index rises by 0.0416 from 656 to 486 nm, for an Abbe number of 26.3, which doesn't count, since with phonons the crystal would absorb some of that light across its indirect gap.", "Sunlight (AM1.5G) offers 5.8 mA/cm² above the band gap of 2.54 eV, of which a film 500 nm thick on a mirror, with no reflection at its front, absorbs 2.0 by direct transitions. With only the radiative loss of a perfect absorber with that gap, a film's efficiency would be 4.1%. With so indirect a gap a real film also absorbs with a phonon's help, as silicon does, and could be far more efficient. That is as uncertain as the absorption near the edge.", "The shift exceeds the gap that it corrects, so the strength of the absorption near the edge is uncertain. Where that absorption is strong, the index is uncertain too, even at long wavelengths. In a magnet one shift for all transitions is crude, and those within an ion's own shell, which colour many such crystals, are missing. Its magnetic order, with its orbitals, has less symmetry than the given structure, and so adds to any difference between polarisations. Domains, or warmth, would average that part out. With Np, spin–orbit coupling could lower the edge by anything from almost nothing to about 1.2 eV, and no value from this spectrum is corrected for that. If p, d or f levels of Np form a band edge, spin–orbit coupling mixes them, which can brighten a weak or forbidden transition, though not one that parity forbids, and can shrink the spread between polarisations. r²SCAN misplaces the f levels of Np, so the transitions from or to them are unreliable.", "The order of its spins splits polarisations that the given structure makes alike, so the spread of the onsets is unsure, and the birefringence may owe something to that order.", "The remaining notes are on the crystal's structure and ground state.", "The magnetic order is undecided, since the lowest states are too close to rank with confidence.", "A distortion to a lower symmetry strains the crystal by up to 0.4%, which is averaged out in the structure that is given."]}, "run_times": {"this_property": ["HSE06 single point, 2 runs (10 atoms, 4×4×4 k-mesh, spin-polarised): 2.0 to 4.8 min each on 16 vCPUs (Intel Xeon).", "PBEsol+U single point, 2 runs (10 atoms, 16 k-points, spin-polarised): 6 to 9 s each on 4 vCPUs (Intel Xeon).", "PBEsol+U search for the lowest filling of the orbitals (10 atoms, 16 k-points, spin-polarised, light settings): 2.3 min on 4 vCPUs (Intel Xeon).", "r²SCAN single point with independent-particle optics, 2 runs (10 atoms, 320 k-points, spin-polarised): 79 s (1 k-point for the optics, 36 empty bands) and 19 min (54 empty bands, k·p interpolation between the k-points) on 4 vCPUs (Intel Xeon).", "Together these used 3.3 vCPU-hours."]}}